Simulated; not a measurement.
{"formula": "MgFeW2N4", "space_group": "P2_1/m", "property": "magnetic ground state among collinear orders", "method": {"name": "r²SCAN", "program": "dft", "known_error": "On metals of V to Ni other than oxides and halides in our tests, it told rightly whether a magnet has a net moment or is an antiferromagnet in 82 of 96, made strong magnets' net moments 14% too large on average, and gave moments to 13 of 22 that have no magnetic order. Its competing phases and elements may have used any of our builds. Put on one zero, their energies agreed within 0.13 meV per atom in nine of ten, but about one magnetic run in fifty ended in another state."}, "notes": ["The moments are spins alone, and a site's is that within a sphere whose radius is about 0.4 of its atom's shortest bond.", "A label such as W1 counts that element's sites, in the structure's order.", "The values with spin–orbit coupling rest on a further run, with no atom moved and the spins started along c. All the others leave it out.", "Moments that are too large can reverse the polarisation's sign, as they do in iron.", "In our tests r²SCAN made most magnetic metals' net moments too large, a few by over half. A weak moment can be several times too large, and even a large one may not be real."], "caution": "Some of these results are doubtful; see the notes after them.", "values": {"magnetic_order": "ferromagnetic", "kind_of_order_is_decided_in_this_method": false, "net_moment_μB_per_formula_unit": 3.94, "magnetisation_T": 0.58, "site_moments_μB": {"Fe": 3.34, "W1": 0.04, "W2": 0.04, "N3": 0.16, "N2": 0.15}, "spin_polarisation_at_fermi_level_percent": -57, "with_spin_orbit": {"sizes_of_spin_moments_μB": {"Fe": 3.34, "N": {"from": 0.01, "to": 0.16}}, "net_spin_moment_μB_per_formula_unit": 3.96}, "without_it_on_the_same_k_points": {"sizes_of_spin_moments_μB": {"Fe": 3.35, "N": {"from": 0.01, "to": 0.16}}, "net_spin_moment_μB_per_formula_unit": 3.96}, "list_of_orders": [{"order": "spins opposed in none of the Fe–Fe pairs at 2.88 Å and all at 10.95 Å", "energy_meV_per_magnetic_atom": -1.0}, {"order": "spins opposed in none of the Fe–Fe pairs at 2.88 Å and half at 10.95 Å", "energy_meV_per_magnetic_atom": -0.4}, {"order": "parallel spins", "energy_meV_per_magnetic_atom": 0}, {"order": "spins opposed in 1/3 of the Fe–Fe pairs at 2.88 Å and none at 10.95 Å", "energy_meV_per_magnetic_atom": 17.4}]}, "structure": {"cell": {"a": 4.994, "b": 2.889, "c": 10.965, "beta": 90.82}, "sites": [["Mg", "2e", 0.2497, 0.25, 0.0001], ["Fe", "2e", 0.2214, 0.25, 0.5009], ["W", "2e", 0.243, 0.25, 0.7513], ["W", "2e", 0.2587, 0.25, 0.2489], ["N", "2e", 0.5871, 0.25, 0.1284], ["N", "2e", 0.5947, 0.25, 0.3675], ["N", "2e", 0.9059, 0.25, 0.6342], ["N", "2e", 0.9124, 0.25, 0.8716]], "relaxed_in": "r²SCAN", "starting_structure": "a calculated one from the Open Quantum Materials Database"}, "ground_state": {"method": "r²SCAN", "program": "dft", "energy_above_hull_meV_per_atom": 49}, "notes_on_the_results": {"notes": ["By their coarse meshes of k-points, the list's energies can be several meV off.", "The polarisation is averaged over about 0.1 eV, and is negative since it favours the minority spin.", "The crystal's relaxation began in space group P-3m1 with 8 atoms in the primitive cell, and didn't keep that symmetry.", "The magnetic order is undecided, since an order that lay near or below parallel spins in rougher runs has no final run on this structure. The values are for the lowest that has one.", "This is the lowest state found from eight collinear starts. The list's distances and energies, per Fe, are from rougher runs with fewer k-points, on the structure to which parallel spins first relaxed. With the two compared states relaxed and with the full k-points, the best other state (spins opposed in 1/3 of the pairs at 2.88 Å and none at 10.95 Å) lies 12.6 meV per Fe higher. The list leaves out further states, from +87 up.", "Parallel spins gain 13.9 meV per Fe by a distortion that changes the crystal's symmetry, to which an opposed order led.", "Another order, which lay 1.0 meV per Fe below parallel spins in the rougher runs, has no final run on this state's structure. So their lead may be smaller.", "It isn't a half-metal: the majority spin has a gap of 1.35 eV, but the Fermi level lies 0.24 eV below it.", "Without a U, r²SCAN may turn an insulating nitride with moments into a metal: in our tests HSE06 opened a gap of over 0.3 eV in 12 of 40 such metals."]}}